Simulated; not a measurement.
{"formula": "HgScF5", "space_group": "Immm", "property": "effective masses", "method": {"name": "r²SCAN+rVV10 without spin–orbit coupling or phonons, as the bare bands' conductivity masses, averaged over each edge's carriers at 300 K", "program": "The DFT code and BoltzTraP2 26.3.1", "known_error": "In our tests against HSE06 with spin–orbit coupling, r²SCAN's mean masses were 8% off for the electrons of 12 semiconductors and 13% off for the holes of nine, which were mostly too light."}, "notes": ["A carrier's mass is the harmonic mean over directions.", "The distance to the next band is the least at one k-point, among the states within 0.1 eV of the edge.", "Spin–orbit coupling on its heavy atoms can change the masses markedly.", "Values are capped at 50 mₑ. A heavier mass is only rough, and the interpolation's noise can make it far too light.", "Coordinates of k are in the reciprocal axes of the conventional cell.", "The remaining notes are on the crystal's structure and ground state.", "The gap of a halide in r²SCAN+rVV10 is typically 25 to 35% too narrow, by our tests.", "With spin–orbit coupling a gap in r²SCAN+rVV10 is usually too narrow, so it needn't be nearer the real one than the gap without."], "structure": {"cell": {"a": 4.012, "b": 6.783, "c": 8.252}, "sites": [["Hg", "2a", 0, 0, 0], ["Sc", "2c", 0.5, 0.5, 0], ["F", "2d", 0.5, 0, 0.5], ["F", "4h", 0, 0.2959, 0.5], ["F", "4i", 0, 0, 0.2573]], "relaxed_in": "r²SCAN+rVV10", "starting_structure": "a calculated one from the Alexandria database"}, "values": {"electron_mass_mₑ": 0.71, "electron_masses_by_direction_mₑ": {"along c": 0.51, "along a": 0.81, "along b": 0.95}, "electron_density_of_states_mass_mₑ": 0.72, "effective_density_of_conduction_states_at_300_K_per_cm3": 1.5e+19, "conduction_bottom_at": "Γ", "distance_to_the_next_conduction_band_eV": 2.66, "hole_mass_mₑ": 1.8, "hole_masses_by_direction_mₑ": {"along c": 0.79, "along a": 2.3, "along b": "over 50"}, "hole_density_of_states_mass_mₑ": 5.7, "effective_density_of_valence_states_at_300_K_per_cm3": 3.4e+20, "valence_top_at": "zone-boundary point k = (0.5, 0, 0.5)", "distance_to_the_next_valence_band_eV": 0.95}, "ground_state": {"method": "r²SCAN+rVV10", "program": "dft", "energy_above_hull_meV_per_atom": 65, "magnetic_order": "none"}, "notes_on_the_results": {"notes": ["Holes, whose edge lies at the zone-boundary point k = (0.5, 0, 0.5): 0.79 mₑ along c, 2.29 along a and 310 along b, with a harmonic mean of 1.76. Their density-of-states mass, with all bands and valleys, is 5.68 mₑ. At the edge's own wavevector, the next band lies 1.16 eV lower. Among the states within 0.1 eV of the edge, that vertical distance falls to about 0.95 eV."]}, "run_times": {"this_property": ["r²SCAN+rVV10 single point with band energies (7 atoms, 96 k-points, bands at 98 k-points): 8 s on 4 vCPUs (Intel Xeon).", "r²SCAN+rVV10 single point with band energies, 4 runs (7 atoms, 96 k-points): from 5 s (bands at 320 k-points) to 7 s (bands at 294 k-points) on 16 vCPUs (Intel Xeon), summing to 23 s.", "BoltzTraP2, band interpolation and Boltzmann transport (7 atoms, 2 bands, 614 irreducible k-points): 12 s on 4 vCPUs (Intel Xeon).", "Together these used 7.5 vCPU-minutes."]}}